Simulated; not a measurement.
{"formula": "Y2Pd3PtSi4", "space_group": "P-4m2", "property": "optical response and colour of a metal", "method": {"name": "r²SCAN", "program": "dft", "known_error": "In our tests on 21 metals, its reflectance near 633 nm missed the measured one by 4 percentage points in the median, but by 19 to 28 in copper, TiN and AuAl₂, and in an earlier test by 38 in VN."}, "notes": ["The spectrum is that of independent particles, without local fields or spin–orbit coupling. The free electrons' damping isn't calculated, but taken as 0.1 eV. The transitions between bands are smeared by 0.1 eV, and their lifetimes, which would smooth peaks and dips, are left out.", "A reflectance is a flat surface's at normal incidence, and the colour is that of its mirror reflection in daylight. They and ε are means over polarisations. The film is free-standing and has that mean ε, and the sunlight is AM1.5G. The sphere is far smaller than the wavelength, and a value for a range is a mean over photon energy.", "The lowest plasmon is taken as the first energy at which ε₁ rises through zero with an ε₂ under 2, or under 5 if that zero is sharp. The strongest peak of energy loss can lie far higher. Over 8 eV ε₁ often grazes zero, so the plasmon can be many eV wide, and another zero could have counted. Its energy hasn't been tested against measurement."], "values": {"unscreened_plasma_energy_of_free_electrons_eV": 4.96, "least_unscreened_plasma_energy_over_polarisations_eV": 4.05, "polarisation_of_plasmon_and_onset": "across c", "lowest_plasmon_eV": 17.62, "interband_onset_eV": null, "reflectance_percent": {"450 nm": 41, "550 nm": 53, "633 nm": 51, "650 nm": 51}, "permittivity_at_633_nm": {"ε1": -1.9, "ε2": 14}, "interband_ε2": {"0.5 eV": 47, "0.75 eV": 31, "1 eV": 26, "1.25 eV": 20, "1.5 eV": 16, "2 eV": 13, "3 eV": 9.0, "5 eV": 7.3}, "plasmonic_quality_−ε1/ε2_at_633_nm": 0.14, "colour_CIELAB": {"L*": 76, "a*": -1, "b*": 10, "C*": 10}, "sunlight_absorbed_by_an_opaque_piece_percent": 42, "daylight_through_a_10_nm_film_percent": 35, "width_of_hyperbolic_range_eV": 0.0, "absorption_of_a_small_sphere_in_water_um2_per_um3": {"400 to 700 nm": 22, "700 to 1350 nm": 7.3}, "mean_interband_ε2_from_800_to_2500_nm": 26}, "structure": {"cell": {"a": 4.142, "c": 9.95}, "sites": [["Y", "2g", 0, 0.5, 0.2526], ["Pd", "1a", 0, 0, 0], ["Pd", "2g", 0, 0.5, 0.6259], ["Pt", "1b", 0.5, 0.5, 0], ["Si", "1c", 0.5, 0.5, 0.5], ["Si", "1d", 0, 0, 0.5], ["Si", "2g", 0, 0.5, 0.8667]], "relaxed_in": "r²SCAN", "starting_structure": "a calculated one from the Alexandria database"}, "ground_state": {"method": "r²SCAN", "program": "dft", "energy_above_hull_meV_per_atom": 61, "magnetic_order": "none"}, "notes_on_the_results": {"notes": ["The free electrons' plasma energy is 4.96 eV (5.4 across c and 4.1 along c). The plasmon is given for light polarised across c, where the crystal conducts best. That polarisation's ε₁ first rises through zero at 1.95 eV, but with an ε₂ of 14 that is too damped to count as a plasmon. The lowest zero that is sharp, or has little loss, is the plasmon at 17.62 eV.", "For light polarised across c, the ε₂ of the transitions between bands is already over 1 at 0.3 eV, the lowest energy that is looked at, so no onset is given. A clear window, in which it stays under 1 just above the plasmon, is looked for only where the plasmon lies under 5 eV.", "At 633 nm, by axis, ε is 0.04 + 14i across c and −5.8 + 13i along c. Depending on the polarisation, it reflects 48% across c and 58% along c, a contrast of 10 points.", "Between 0.5 and 5 eV, a small sphere of it in water absorbs with its most prominent peak at 2.41 eV, where its cross-section for each volume is 27 μm² per μm³ and ε is −1.4 + 7.3i. By 5 eV that cross-section has risen further, to 54. The sphere's plasmon needs ε₁ near −3.5 and a small ε₂.", "From 5.19 eV to 7.01 eV, ε₁ is negative for one polarisation and positive for another, and that is the widest of several such stretches. But to count as hyperbolic it has to be larger in size than ε₂ in both, and no such range is 0.05 eV wide. Within that stretch it comes nearest at 5.76 eV, where ε is 1.4 + 6.0i across c and −1.1 + 6.9i along c."]}, "run_times": {"this_property": ["r²SCAN single point with independent-particle optics (10 atoms, 384 k-points, 192-point k-mesh for the optics, 139 bands, k·p interpolation between the k-points): 90 s on 4 vCPUs (AMD EPYC)."]}}